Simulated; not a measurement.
{"formula": "Ca2YHfBi4", "space_group": "P2/m", "property": "Bader charges", "method": {"name": "r²SCAN+rVV10, with Bader's analysis of the density", "program": "our DFT code", "known_error": "In our tests on over 100 crystals, our DFT code's and VASP's mean charges of an element differed by 0.01 e in the median, and by about 0.3 e at most, in perchlorates, where our DFT code's match a calculation with all the electrons."}, "notes": ["Sites are numbered by element in the order of the structure's list, and are given only where an element's atoms differ by 0.05 e or more.", "A Bader charge is not an oxidation state: in a salt it's usually smaller, and in an alloy it also counts how the atoms share the space.", "Our own script averages the atoms' charges, and gives any maximum of the density on a bond between two like atoms of a non-metal or metalloid to those atoms.", "Electrons between the atoms, as in an electride, count as an atom's unless the density has a maximum there.", "The values leave out spin–orbit coupling."], "structure": {"cell": {"a": 7.583, "b": 4.346, "c": 7.883, "beta": 108.34}, "sites": [["Ca", "1a", 0, 0, 0], ["Ca", "1e", 0.5, 0.5, 0], ["Y", "1f", 0, 0.5, 0.5], ["Hf", "1g", 0.5, 0, 0.5], ["Bi", "2m", 0.2569, 0, 0.7356], ["Bi", "2n", 0.2682, 0.5, 0.2708]], "relaxed_in": "r²SCAN+rVV10", "starting_structure": "a calculated one from the Alexandria database"}, "values": {"mean_charges_e": {"Ca": 1.39, "Y": 1.67, "Hf": 1.57, "Bi": -1.51}, "charges_of_unlike_sites_e": {"Bi1": -1.53, "Bi2": -1.48}, "mean_basin_volumes_Å3": {"Ca": 15.3, "Y": 17.2, "Hf": 17.6, "Bi": 45.3}}, "ground_state": {"method": "r²SCAN+rVV10", "program": "our DFT code", "energy_above_hull_meV_per_atom": 26, "magnetic_order": "none"}, "run_times": {"this_property": ["Our DFT code, r²SCAN+rVV10 single point with Bader charges (8 atoms, 384 k-points): 18 s on 16 vCPUs (AMD EPYC)."]}}